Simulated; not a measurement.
{"formula": "ZrTaCu2Ge4", "space_group": "P4mm", "property": "optical response and colour of a metal", "method": {"name": "r²SCAN", "program": "dft", "known_error": "In our tests on 21 metals, its reflectance near 633 nm missed the measured one by 4 percentage points in the median, but by 19 to 28 in copper, TiN and AuAl₂, and in an earlier test by 38 in VN."}, "notes": ["The spectrum is that of independent particles, without local fields or spin–orbit coupling. The free electrons' damping isn't calculated, but taken as 0.1 eV. The transitions between bands are smeared by 0.1 eV, and their lifetimes, which would smooth peaks and dips, are left out.", "A reflectance is a flat surface's at normal incidence, and the colour is that of its mirror reflection in daylight. They and ε are means over polarisations. The film is free-standing and has that mean ε, and the sunlight is AM1.5G. The sphere is far smaller than the wavelength, and a value for a range is a mean over photon energy.", "r²SCAN puts the filled d bands of Cu too high, so any transitions from them begin too low, in a true metal by some tenths of an eV.", "The lowest plasmon is taken as the first energy at which ε₁ rises through zero with an ε₂ under 2, or under 5 if that zero is sharp. The strongest peak of energy loss can lie far higher. Over 8 eV ε₁ often grazes zero, so the plasmon can be many eV wide, and another zero could have counted. Its energy hasn't been tested against measurement."], "values": {"unscreened_plasma_energy_of_free_electrons_eV": 3.4, "least_unscreened_plasma_energy_over_polarisations_eV": 1.85, "polarisation_of_plasmon_and_onset": "across c", "lowest_plasmon_eV": 18.36, "interband_onset_eV": null, "reflectance_percent": {"450 nm": 51, "550 nm": 56, "633 nm": 58, "650 nm": 59}, "permittivity_at_633_nm": {"ε1": 2.9, "ε2": 29}, "interband_ε2": {"0.5 eV": 19, "0.75 eV": 26, "1 eV": 32, "1.25 eV": 36, "1.5 eV": 36, "2 eV": 28, "3 eV": 18, "5 eV": 13}, "colour_CIELAB": {"L*": 79, "a*": 0, "b*": 4, "C*": 4}, "sunlight_absorbed_by_an_opaque_piece_percent": 43, "daylight_through_a_10_nm_film_percent": 18, "width_of_hyperbolic_range_eV": 0.11, "absorption_of_a_small_sphere_in_water_um2_per_um3": {"400 to 700 nm": 11, "700 to 1350 nm": 3.2}, "mean_interband_ε2_from_800_to_2500_nm": 31}, "structure": {"cell": {"a": 3.715, "c": 9.115}, "sites": [["Zr", "1a", 0, 0, 0], ["Ta", "1b", 0.5, 0.5, 0.4646], ["Cu", "2c", 0.5, 0, 0.7272], ["Ge", "1a", 0, 0, 0.5514], ["Ge", "1b", 0.5, 0.5, 0.9048], ["Ge", "2c", 0.5, 0, 0.2398]], "relaxed_in": "r²SCAN", "starting_structure": "a calculated one from the Open Quantum Materials Database"}, "ground_state": {"method": "r²SCAN", "program": "dft", "energy_above_hull_meV_per_atom": 2, "magnetic_order": "none"}, "notes_on_the_results": {"notes": ["The free electrons' plasma energy is 3.40 eV (4.0 across c and 1.8 along c). The plasmon is given for light polarised across c, where the crystal conducts best. That polarisation's ε₁ first rises through zero at 0.59 eV, but with an ε₂ of 27 that is too damped to count as a plasmon. The lowest zero that is sharp, or has little loss, is the plasmon at 18.36 eV.", "Up to 8 eV, the mean ε₂ of the transitions between bands has a local peak of 39 at 1.4 eV. For light polarised across c, the ε₂ of the transitions between bands is already over 1 at 0.3 eV, the lowest energy that is looked at, so no onset is given. A clear window, in which it stays under 1 just above the plasmon, is looked for only where the plasmon lies under 5 eV.", "At 633 nm, depending on the polarisation, it reflects 57% across c and 60% along c, a contrast of 2 points by the unrounded values.", "The absorption of a small sphere of it in water has no strong, clear peak between 0.5 and 5 eV, but rises to 40 μm² per μm³ by 5 eV. The sphere's plasmon needs ε₁ near −3.5 and a small ε₂.", "From 0.33 eV to 0.44 eV the crystal is hyperbolic: ε₁ is negative for one polarisation and positive for another, and in both larger in size than ε₂. The loss matters least at 0.38 eV, where ε is −57 + 43i across c and 34 + 26i along c. Its lower end is set by the positive ε₁, and just beyond it ε is 26 + 27i along c. Its upper end is set by the negative ε₁, and just beyond it ε is −30 + 32i across c."]}, "run_times": {"this_property": ["r²SCAN single point with independent-particle optics (8 atoms, 486 k-points, 109 bands, k·p interpolation between the k-points): 79 s on 4 vCPUs (AMD EPYC)."]}}